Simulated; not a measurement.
{"formula": "YAuSi", "space_group": "P6_3/mmc", "property": "phonon-limited electrical resistivity", "method": {"name": "An attempt at harmonic phonons and their coupling to the electrons by linear response in r²SCAN, without spin–orbit coupling", "program": "dft", "known_error": "In our tests, several metals that have been made had an imaginary phonon in PBEsol, and of the 48 that didn't, three had one in r²SCAN."}, "notes": ["The remaining notes are on the crystal's structure and ground state.", "A measured crystal that otherwise matches it is reported with a distortion to a lower symmetry, which the calculated one lacks."], "values": {"resistivity_300K_microohm_cm": null}, "structure": {"cell": {"a": 4.247, "c": 7.947}, "sites": [["Y", "2a", 0, 0, 0], ["Au", "2c", "1/3", "2/3", 0.25], ["Si", "2d", "1/3", "2/3", 0.75]], "relaxed_in": "r²SCAN", "starting_structure": "a measured one from the Crystallography Open Database"}, "ground_state": {"method": "r²SCAN", "program": "dft", "energy_above_hull_meV_per_atom": 0, "magnetic_order": "none"}, "notes_on_the_results": {"notes": ["No value is given. In r²SCAN it has an imaginary harmonic phonon, of 4.7i meV at Γ. The crystal may distort, or be held by its atoms' own motion, or the functional may be wrong. A mode this small can also come from too few k-points. In that phonon, Si has 89% of the atoms' mean square displacement. That displacement is 100% along c. Of the mean square motion between Si and its nearest neighbours (Au), nearly all is across the bonds. The run stops at the first phonon past about 2.5i meV, so any that it hadn't reached may be more strongly imaginary. Spin–orbit coupling is left out, which may matter with Au.", "The remaining notes are on the crystal's structure and ground state.", "The crystal's relaxation began in space group P6_3mc with 6 atoms in the primitive cell, and ended within 0.03 Å of the higher symmetry of space group P6_3/mmc."]}, "run_times": {"this_property": ["r²SCAN single point, 2 runs (6 atoms): 8 s (81 k-points) and 10 s (1,008 k-points) on 4 vCPUs (AMD EPYC).", "r²SCAN relaxation (6 atoms, 405 k-points, 3 steps): 15 s on 4 vCPUs (AMD EPYC).", "r²SCAN DFPT electron–phonon coupling with its ground state, Boltzmann resistivity and Eliashberg equations, stopped early after an imaginary phonon (6 atoms, 486 k-points, 18-point q-mesh): 82 s on 60 vCPUs (Intel Xeon).", "Together these used 84 vCPU-minutes."]}}